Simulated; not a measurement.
{"material": "amorphous SiO₂/largely crystalline HfO₂ with an oxide layer of 50% Al and 50% Eu", "family": "dipole layers between amorphous silica and largely crystalline hafnia", "design": {"dopant": "Eu", "codopant": "Al", "share": 50}, "added_cations_1e14_per_cm2": {"Al": 3.63, "Eu": 3.63}, "method": "Learned potentials made this structure. NEP89 quenched the two films, and PET-MAD relaxed them, and then, with every mass set to 25 u, melted the middle of the stack at 5000 K, held it at 3200 K for 4.5 ps, cooled it to 1400 K in 9 ps and then to 100 K, and relaxed it. r²SCAN in VASP at 420 eV (PAW, Γ point, dipole correction) then relaxed it for up to 12 steps, towards 0.12 eV/Å. Atoms tagged 0 stayed where the potentials put them, and those tagged 2 moved as one body. A threshold shift is the vacuum step of a blank, which is the same stack with a layer of HfO₂, less this stack's. The learned potential is poor for open 4f shells, so it melted Y in place of Eu, and only the DFT relaxation tells the two apart. There Eu is trivalent, with its 4f electrons held in the core, so their levels are left out of the gap. Our DFT code has no PAW file of Eu, Gd or Yb with 4f in the core, so VASP calculated these cells. The undoped ones are our DFT code's.", "check_against_measurements": "This method missed its check: for six elements, differences between mean shifts were 0.32 V off, where 0.25 was allowed and predicting no change gives 0.44. That supports a large change's direction, and not its size. The other quantities are unchecked. Measured with Al alone, in other stacks: +40 mV for each 10¹⁴/cm² (Suarez-Segovia et al., IEEE Electron Device Letters), and +0.12 V for 0.56 nm of its oxide (Zheng et al., IEEE Transactions on Electron Devices, 2022). No measured shift was compared for Eu.", "limits": "There is no silicon channel, gate metal or fixed charge, and the layer was put at the interface by hand. The potentials have no explicit long-range electrostatics. PET-MAD's energies favour large dipoles more than r²SCAN's do, so it probably exaggerates differences between layers. The slab's free faces can set its gap. The melt's height is fixed by an assumed volume for each oxide, which the added thickness mostly repeats.", "note": "This is one small glass. Its step scatters from glass to glass by 0.6 to 1.2 V, depending on the layer, so only the mean of many is a prediction. A state's shares are of its weight inside VASP's PAW spheres, and another division would give other shares.", "zero_of_the_shifts": "The blank only adds HfO₂ to HfO₂, which should shift nothing, yet its vacuum step lies 0.26 ± 0.05 V from that of the stack with no layer, for an unknown cause. So the zero of these shifts is unsure by about that much, and those from the blank were mostly more negative than the measured ones. This layer's mean shift is negative from the blank and positive from the stack with no layer, so the calculation doesn't show which way it moves a threshold.", "threshold_shift_of_all_cells_V": {"mean": -0.202, "standard_error": 0.072, "cells": 128, "mean_from_the_stack_with_no_layer": 0.062}, "r2SCAN": {"vacuum_step_hafnia_less_silica_eV": -1.873, "slab_gap_eV": 3.756, "highest_filled_state_shares": {"Si": 0.0, "O": 0.9, "Hf": 0.01, "Eu": 0.09, "Al": 0.0}, "lowest_empty_state_shares": {"Si": 0.0, "O": 0.17, "Hf": 0.83, "Eu": 0.0, "Al": 0.0}, "threshold_shift_V": 0.246, "largest_force_left_eV_per_angstrom": 0.095, "dopants": {"Al": {"effective_coordination_number": 4.23, "oxygen_bond_angstrom": 1.794, "share_of_its_oxygens_on_Si": 0.47, "share_of_its_oxygens_on_Hf": 0.59}, "Eu": {"effective_coordination_number": 5.68, "oxygen_bond_angstrom": 2.32, "share_of_its_oxygens_on_Si": 0.42, "share_of_its_oxygens_on_Hf": 0.63}}, "Si_O_Si_bridges": 39, "oxygens_on_one_Si": 18, "O_O_bonds": 0}, "structure_from_the_learned_potentials": {"cell_angstrom": [10.5, 10.5, 29.0], "elements": "Si Si O O Si O O Si O Si Si Si O O O O Si Si O O O O Si O O O O O Si O Si O O O O O Si O Si O Si O O O O O O O O O Si O Si Si Si Si O Si O O O O O Si Si O O O O O O Si O O O O O O Hf O O O O O Hf O O Hf O Hf O O Hf O O O Hf Hf O Hf Hf O O Hf O O O O Hf Hf O Hf Hf Hf O O O O Hf O O O O O O O Hf O Hf Hf O O Hf O O O O Hf Hf Hf O Hf O O O O Eu O O O Al O O O O O O Eu Al Eu O Al Eu Al", "tags": "10011110111001011101001010100101101010011100011111101000111000010011101011221221211222222111112112122221121222212121111222111111212221212121112211111111111111111111", "positions_angstrom": [[8.906, 6.018, 14.565], [10.06, 7.42, 6.54], [2.42, 7.739, 7.679], [3.558, 8.089, 10.021], [10.466, 10.367, 13.936], [0.765, 3.393, 9.785], [6.11, 5.524, 10.502], [6.4, 3.985, 7.087], [5.42, 10.479, 10.709], [1.304, 2.533, 14.004], [8.121, 2.334, 11.592], [7.18, 6.887, 6.234], [9.618, 8.591, 7.592], [2.72, 2.738, 14.698], [2.889, 2.609, 8.603], [0.724, 9.751, 10.258], [0.479, 3.663, 11.342], [7.354, 4.687, 9.867], [6.654, 5.325, 6.144], [9.81, 7.668, 10.894], [2.307, 5.9, 5.883], [6.117, 7.909, 5.503], [4.875, 4.956, 11.415], [0.992, 3.598, 7.077], [4.037, 4.123, 10.304], [8.722, 7.001, 5.674], [2.372, 5.357, 15.44], [6.251, 1.048, 8.651], [8.091, 9.01, 7.957], [4.076, 6.203, 12.091], [3.432, 8.661, 8.529], [2.778, 0.793, 10.796], [6.511, 9.619, 18.182], [0.709, 1.144, 8.524], [0.386, 5.258, 11.509], [4.889, 4.062, 7.656], [9.562, 6.182, 11.445], [2.571, 5.163, 8.357], [4.986, 8.916, 6.128], [3.486, 7.666, 14.271], [1.75, 0.263, 9.561], [10.244, 5.865, 18.415], [0.806, 8.001, 5.636], [0.138, 6.085, 7.301], [6.625, 2.439, 6.506], [0.429, 9.3, 15.09], [7.876, 0.89, 10.943], [8.981, 6.231, 12.944], [9.641, 2.799, 11.686], [8.666, 5.481, 10.294], [0.354, 8.753, 11.468], [2.778, 10.134, 8.522], [0.573, 1.546, 18.724], [1.266, 2.675, 8.412], [3.678, 4.028, 8.723], [6.469, 0.862, 7.026], [1.587, 7.981, 12.123], [4.125, 0.302, 11.61], [7.956, 7.251, 15.054], [7.447, 4.266, 8.286], [7.717, 10.283, 6.97], [4.834, 8.659, 7.735], [3.55, 8.438, 5.442], [6.799, 0.217, 9.935], [1.484, 5.181, 7.131], [7.299, 7.582, 7.72], [1.477, 3.204, 12.526], [7.643, 9.428, 9.445], [7.545, 2.374, 13.11], [5.354, 0.035, 6.101], [3.86, 9.393, 12.379], [2.321, 7.546, 6.064], [4.191, 0.246, 18.96], [10.298, 6.103, 15.409], [3.456, 4.358, 23.507], [5.901, 7.853, 23.555], [7.697, 4.324, 19.784], [6.221, 6.101, 21.743], [7.338, 0.853, 22.023], [2.056, 6.434, 17.777], [3.5, 6.098, 21.546], [7.454, 0.809, 19.924], [2.021, 7.686, 19.962], [8.754, 9.6, 21.546], [7.338, 4.352, 22.029], [8.708, 7.853, 23.503], [3.454, 0.854, 23.498], [2.089, 7.85, 22.024], [5.896, 0.848, 23.548], [6.871, 7.874, 16.514], [9.933, 0.386, 18.95], [5.531, 6.38, 16.172], [5.294, 9.293, 19.751], [4.61, 7.669, 19.109], [8.702, 0.855, 23.499], [5.218, 4.04, 12.778], [9.936, 10.191, 16.687], [10.002, 6.101, 23.132], [9.766, 7.968, 19.649], [2.089, 4.352, 22.029], [4.754, 9.599, 23.126], [6.22, 2.603, 21.74], [0.974, 9.602, 21.745], [8.392, 2.632, 15.256], [8.696, 8.837, 17.344], [5.9, 4.348, 23.558], [3.254, 9.021, 16.442], [8.748, 2.606, 21.546], [4.751, 6.099, 23.134], [2.086, 0.853, 22.027], [3.499, 2.609, 21.548], [8.603, 6.218, 19.403], [7.341, 7.85, 22.028], [3.778, 2.914, 19.309], [0.97, 6.1, 21.737], [2.77, 3.073, 17.618], [8.188, 4.558, 14.766], [7.215, 7.99, 19.998], [8.136, 2.545, 18.917], [8.706, 4.358, 23.504], [3.502, 9.598, 21.542], [0.969, 2.601, 21.737], [2.473, 4.33, 19.934], [6.064, 9.57, 15.653], [9.296, 0.612, 14.824], [1.172, 0.916, 13.72], [8.47, 9.505, 19.358], [6.393, 1.91, 15.165], [10.001, 9.6, 23.133], [3.299, 6.184, 19.347], [0.651, 7.849, 23.554], [0.645, 0.853, 23.556], [4.751, 2.601, 23.133], [5.827, 2.411, 18.257], [0.649, 4.349, 23.554], [7.89, 3.612, 17.118], [3.458, 7.852, 23.497], [2.674, 10.313, 17.688], [10.0, 2.602, 23.131], [6.118, 4.708, 17.319], [4.918, 3.896, 15.9], [6.106, 0.788, 16.923], [6.225, 9.6, 21.735], [8.748, 6.103, 21.546], [8.218, 1.164, 17.065], [10.216, 2.906, 18.618], [1.783, 7.472, 15.641], [7.229, 3.291, 10.668], [4.763, 4.712, 18.85], [0.056, 3.032, 14.989], [5.787, 2.451, 13.483], [10.046, 9.65, 12.582], [4.656, 1.213, 12.893], [7.328, 6.341, 17.883], [4.052, 0.983, 16.36], [1.044, 1.045, 17.182], [0.964, 8.959, 17.669], [4.18, 9.706, 14.57], [3.286, 7.802, 11.737], [0.852, 4.614, 16.809], [1.914, 1.298, 19.607], [3.636, 2.725, 16.127], [4.221, 5.6, 14.465], [0.74, 7.469, 18.726]]}, "structure_after_r2SCAN": {"cell_angstrom": [10.5, 10.5, 29.0], "elements": "Si Si O O Si O O Si O Si Si Si O O O O Si Si O O O O Si O O O O O Si O Si O O O O O Si O Si O Si O O O O O O O O O Si O Si Si Si Si O Si O O O O O Si Si O O O O O O Si O O O O O O Hf O O O O O Hf O O Hf O Hf O O Hf O O O Hf Hf O Hf Hf O O Hf O O O O Hf Hf O Hf Hf Hf O O O O Hf O O O O O O O Hf O Hf Hf O O Hf O O O O Hf Hf Hf O Hf O O O O Eu O O O Al O O O O O O Eu Al Eu O Al Eu Al", "tags": "10011110111001011101001010100101101010011100011111101000111000010011101011221221211222222111112112122221121222212121111222111111212221212121112211111111111111111111", "positions_angstrom": [[8.628, 6.098, 14.424], [10.06, 7.42, 6.54], [2.42, 7.739, 7.679], [3.471, 8.116, 10.038], [10.151, 10.474, 13.796], [0.717, 3.426, 9.745], [6.032, 5.623, 10.419], [6.4, 3.985, 7.087], [5.412, 10.498, 10.708], [1.054, 2.61, 13.901], [8.024, 2.422, 11.541], [7.18, 6.887, 6.234], [9.618, 8.591, 7.592], [2.444, 2.723, 14.656], [2.889, 2.609, 8.603], [0.699, 9.801, 10.253], [0.384, 3.774, 11.268], [7.271, 4.742, 9.832], [6.654, 5.325, 6.144], [9.716, 7.733, 10.771], [2.307, 5.9, 5.883], [6.117, 7.909, 5.503], [4.81, 5.045, 11.348], [0.992, 3.598, 7.077], [4.023, 4.112, 10.294], [8.722, 7.001, 5.674], [2.121, 5.413, 15.265], [6.251, 1.048, 8.651], [8.091, 9.01, 7.957], [3.958, 6.26, 11.99], [3.432, 8.661, 8.529], [2.731, 0.913, 10.71], [6.182, 9.724, 18.047], [0.709, 1.144, 8.524], [0.317, 5.374, 11.419], [4.889, 4.062, 7.656], [9.468, 6.262, 11.347], [2.571, 5.163, 8.357], [4.986, 8.916, 6.128], [3.317, 7.771, 14.032], [1.732, 0.276, 9.531], [9.96, 5.962, 18.298], [0.806, 8.001, 5.636], [0.138, 6.085, 7.301], [6.625, 2.439, 6.506], [0.118, 9.424, 14.956], [7.87, 0.969, 10.887], [8.824, 6.308, 12.817], [9.513, 2.97, 11.63], [8.597, 5.514, 10.223], [0.205, 8.823, 11.419], [2.778, 10.134, 8.522], [0.237, 1.615, 18.602], [1.266, 2.675, 8.412], [3.678, 4.028, 8.723], [6.469, 0.862, 7.026], [1.408, 8.074, 12.166], [4.062, 0.392, 11.499], [7.637, 7.316, 14.878], [7.447, 4.266, 8.286], [7.717, 10.283, 6.97], [4.834, 8.659, 7.735], [3.55, 8.438, 5.442], [6.793, 0.225, 9.932], [1.484, 5.181, 7.131], [7.299, 7.582, 7.72], [1.354, 3.319, 12.469], [7.637, 9.434, 9.447], [7.415, 2.426, 13.046], [5.354, 0.035, 6.101], [3.696, 9.518, 12.261], [2.321, 7.546, 6.064], [3.841, 0.324, 18.828], [9.997, 6.197, 15.29], [3.1, 4.462, 23.317], [5.545, 7.956, 23.364], [7.338, 4.452, 19.613], [5.865, 6.205, 21.552], [6.982, 0.957, 21.832], [1.752, 6.564, 17.586], [3.144, 6.201, 21.356], [7.138, 0.913, 19.762], [1.675, 7.765, 19.794], [8.399, 9.704, 21.355], [6.982, 4.456, 21.838], [8.353, 7.957, 23.313], [3.099, 0.957, 23.307], [1.733, 7.954, 21.834], [5.54, 0.952, 23.357], [6.604, 7.974, 16.357], [9.619, 0.434, 18.792], [5.247, 6.495, 16.108], [4.942, 9.375, 19.586], [4.271, 7.757, 18.946], [8.346, 0.959, 23.309], [5.153, 4.147, 12.714], [9.639, 10.291, 16.55], [9.647, 6.204, 22.941], [9.429, 8.082, 19.45], [1.734, 4.456, 21.838], [4.398, 9.702, 22.936], [5.864, 2.707, 21.55], [0.619, 9.705, 21.554], [8.139, 2.735, 15.153], [8.369, 8.956, 17.168], [5.544, 4.452, 23.368], [2.943, 9.141, 16.28], [8.392, 2.71, 21.356], [4.396, 6.203, 22.944], [1.73, 0.956, 21.837], [3.143, 2.712, 21.358], [8.312, 6.333, 19.244], [6.985, 7.954, 21.838], [3.494, 3.043, 19.183], [0.614, 6.204, 21.547], [2.512, 3.122, 17.504], [7.91, 4.643, 14.621], [6.884, 8.087, 19.828], [7.799, 2.659, 18.793], [8.351, 4.462, 23.314], [3.146, 9.702, 21.352], [0.613, 2.705, 21.547], [2.133, 4.439, 19.753], [5.858, 9.699, 15.532], [8.993, 0.721, 14.696], [0.851, 1.021, 13.545], [8.126, 9.607, 19.185], [6.152, 2.026, 15.054], [9.646, 9.704, 22.943], [2.954, 6.287, 19.167], [0.295, 7.952, 23.364], [0.289, 0.956, 23.366], [4.395, 2.705, 22.943], [5.56, 2.507, 18.162], [0.294, 4.452, 23.364], [7.602, 3.726, 16.994], [3.102, 7.955, 23.306], [2.367, 10.439, 17.52], [9.644, 2.705, 22.941], [5.85, 4.834, 17.243], [4.678, 3.979, 15.847], [5.867, 0.89, 16.795], [5.869, 9.703, 21.544], [8.392, 6.207, 21.356], [7.936, 1.274, 16.947], [9.872, 2.971, 18.517], [1.503, 7.562, 15.37], [7.079, 3.364, 10.657], [4.446, 4.822, 18.731], [-0.22, 3.124, 14.837], [5.654, 2.548, 13.37], [9.782, 9.707, 12.454], [4.534, 1.337, 12.769], [7.081, 6.459, 17.718], [3.825, 1.081, 16.27], [0.722, 1.166, 17.046], [0.656, 9.088, 17.515], [3.962, 9.885, 14.445], [3.141, 7.876, 11.784], [0.569, 4.677, 16.687], [1.57, 1.355, 19.487], [3.408, 2.808, 16.034], [4.043, 5.668, 14.338], [0.418, 7.589, 18.535]]}, "run_times": ["melt and quench of 2 cells with the learned potential PET-MAD, 64 runs (164 atoms): 2,429 to 6,359 s each on 4 vCPUs (AMD EPYC, Intel Xeon).", "r²SCAN relaxation in VASP, 128 runs (164 atoms): 1,006 to 4,947 s each on 16 vCPUs (AMD EPYC, Intel Xeon).", "HSE06 single point in VASP, 4 runs (164 atoms): 1,212 to 1,855 s each on 16 vCPUs (AMD EPYC)."]}